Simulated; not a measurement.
{"formula": "Mg6Ag5", "space_group": "Immm", "property": "relaxed structure and formation energy", "method": {"name": "r²SCAN", "program": "dft", "known_error": "On alloys and other crystals with few anions or none in our tests, it missed measured formation enthalpies by 0.05 eV per atom and volumes by 1.5% on average. Its competing phases and elements may have used any of our builds. Put on one zero, their energies agreed within 0.13 meV per atom in nine of ten, but about one magnetic run in fifty ended in another state."}, "notes": ["A learned potential took the relaxation's first steps, and DFT finished it. No distortion of lower symmetry was looked for, except any that an order of spins or orbitals brings, so the crystal may be unstable against one.", "The hull is built from a list of measured and predicted phases of these elements, in the same method. Most of those were relaxed by a learned potential and then loosely by DFT, which in a few left the potential's cell as it was.", "In our tests the cohesive energies of 22 transition metals missed by 0.4 eV per atom on average, and a compound carries its elements' errors in proportion.", "The states at the Fermi level are averaged over about 0.1 eV.", "A label such as Mg1 counts that element's sites, in the structure's order.", "The formation energy is relative to hcp Mg and fcc Ag.", "Our list of phases has no other structure of this formula, so none was compared."], "values": {"formation_energy_eV_per_atom": -0.158, "energy_above_hull_meV_per_atom": 40, "cohesive_energy_eV_per_atom": 2.4, "band_gap_eV": 0.0, "states_at_fermi_level_per_eV_per_atom": 0.31, "unenhanced_sommerfeld_coefficient_mJ_per_K2_per_mol_of_atoms": 0.74, "density_g_per_cm3": 5.38, "volume_Å3_per_atom": 19.22, "magnetic_order": "none", "dimensions_of_bonding": 3, "is_polar": false, "nearest_neighbours_Å": {"Mg–Ag": 2.8}, "neighbours": {"Mg1": "6 Ag (2 at 2.86, 2 at 2.88 and 2 at 2.89 Å) and 5 Mg (1 at 3.15 and 4 at 3.22 Å)", "Mg2": "7 Ag at 2.80 to 2.88 Å and 3 Mg (1 at 3.20 and 2 at 3.22 Å)", "Ag1": "8 Mg (4 at 2.80 and 4 at 2.89 Å) and 4 Ag at 3.28 Å [distorted cuboctahedron]", "Ag2": "8 Mg (2 at 2.86 and 6 at 2.88 Å) and 6 Ag (2 at 3.20, 2 at 3.28 and 2 at 3.30 Å)", "Ag3": "8 Mg (4 at 2.82, 2 at 2.85 and 2 at 2.86 Å) and 4 Ag (2 at 3.20 and 2 at 3.30 Å) [distorted anticuboctahedron]"}, "lowest_mixture_of_other_formulas": [{"formula": "MgAg", "space_group": "Pm-3m", "share_of_atoms": 0.727, "formation_energy_eV_per_atom": -0.211, "structure_is_from": "the Materials Project"}, {"formula": "Mg2Ag", "space_group": "Fd-3m", "share_of_atoms": 0.273, "formation_energy_eV_per_atom": -0.16, "structure_is_from": "Alexandria"}], "energy_above_that_mixture_meV_per_atom": 40}, "structure": {"cell": {"a": 4.642, "b": 6.591, "c": 13.817}, "sites": [["Mg", "4g", 0, 0.2613, 0], ["Mg", "8l", 0, 0.2427, 0.3387], ["Ag", "2b", 0, 0.5, 0.5], ["Ag", "4i", 0, 0, 0.1674], ["Ag", "4j", 0.5, 0, 0.3272]], "relaxed_in": "r²SCAN", "before_relaxation": {"source": "a calculated one from the Alexandria database", "space_group": "Immm", "cell": {"a": 4.642, "b": 6.714, "c": 13.906}, "sites": [["Mg", "4g", 0, 0.2632, 0], ["Mg", "8l", 0, 0.2421, 0.3383], ["Ag", "2b", 0, 0.5, 0.5], ["Ag", "4i", 0, 0, 0.1662], ["Ag", "4j", 0.5, 0, 0.3279]]}}, "notes_on_the_results": {"notes": ["The relaxed crystal is itself among the listed phases, one from Alexandria.", "No lower state came from starting with parallel spins."]}, "run_times": {"relaxation_and_ground_state": ["The learned potential PET-MAD, first guess at the structure, which DFT may not use (11 atoms): 21 s on 4 vCPUs (AMD EPYC).", "r²SCAN single point, 5 runs (11 atoms): from 9 s (144 k-points, light settings) to 20 s (432 k-points) on 4 vCPUs (AMD EPYC), summing to 78 s.", "r²SCAN relaxation, 2 runs (11 atoms, 6 steps): 9 s (192 k-points) and 18 s (432 k-points) on 16 vCPUs (AMD EPYC).", "r²SCAN single point with band energies (11 atoms, 192 k-points, bands at 175 k-points): 12 s on 16 vCPUs (AMD EPYC).", "Together these used 17 vCPU-minutes."]}}